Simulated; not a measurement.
{"formula": "ZnGa2Se4", "space_group": "I-4", "property": "the gap in a hybrid that is tuned to an exact condition in this crystal", "method": {"name": "an optimally tuned hybrid, starting from the crystal as relaxed in r²SCAN", "program": "Our DFT code; Quantum ESPRESSO 7.5 and the patched development version 8.0dev_s227 for the tuning; Wannier90 4.0.3", "run_in": "an optimally tuned hybrid with spin–orbit coupling", "in_general": "It is a PBE-based variant of Wing et al.'s hybrid (arXiv:2012.03278). Exact exchange has a share 1/ε∞ at long range. At short range it is tuned until removing an electron from a valence Wannier function costs its level's depth. Elements beyond Ni bring spin–orbit coupling. On 16 simple solids' measured cells, ours missed measured gaps by 0.13 eV on average, 0.4 at worst, allowing for omitted zero-point motion. Quantum ESPRESSO gives the energies, Wannier90 the function, pydefect the images' term and our DFT code the bands. Our own scripts find the share and the function's level and spread, and take spin–orbit coupling and off-mesh edges from a simpler hybrid.", "caveats": ["With r²SCAN's permittivity in place of a hybrid's, this version's gaps lay 0.1 eV under the published method's on average in 16 solids, and 0.3 eV under at most."]}, "notes": ["The crystal as relaxed in r²SCAN was calculated, with no atom moved, in a hybrid based on PBE whose share of exact exchange changes smoothly with the distance between electrons, from one value to another, and is half-way at 1.3 Å. That distance, set by a range parameter of 0.2 per bohr, is held fixed. Quantum ESPRESSO and Wannier90 tuned the share, and our DFT code gave the bands."], "values": {"band_gap_by_the_optimally_tuned_hybrid_in_eV": 2.8, "excess_of_the_least_direct_gap_over_the_band_gap_by_the_optimally_tuned_hybrid_in_eV": 0, "tuned_share_of_exact_exchange_at_short_range_in_%": 31.6, "spread_of_the_Wannier_function_that_it's_tuned_on_in_Å²": 2.36}, "structure": {"cell": {"a": 5.569, "c": 10.929}, "sites": [["Zn", "2a", 0, 0, 0], ["Ga", "2b", 0, 0, 0.5], ["Ga", "2c", 0, 0.5, 0.25], ["Se", "8g", 0.2362, 0.257, 0.6322]], "relaxed_in": "r²SCAN", "starting_structure": "a calculated one from the Materials Project"}, "notes_on_the_results": {"notes": ["At long range the share is 14.8%, the inverse of the electronic permittivity, which by perturbation theory in r²SCAN is 6.73, the mean of the principal values 6.68, 6.68 and 6.84.", "The share at short range was tuned on a Wannier function of the topmost isolated valence bands (17 per formula unit). Of the functions nearest to Se, which make up 98% of the levels near the valence top, it had the highest mean level in a first trial. Its centre is at Se, and its spread is 2.36 Å².", "In exact theory, taking an electron out of the highest filled level costs just that level's depth. A solid's bands are too spread out to show whether a hybrid obeys this, so it is asked of the function. In a cell of 35 atoms, with 0.33 eV added for the hole's periodic images, taking the electron out cost 0.11 eV more than the depth at a share of 26%, and 0.01 eV more than the depth at a share of 31%. A straight line through those gives the tuned share, 31.6%. An error of a tenth in the images' term would move that by 1.7 points.", "Band gap in the tuned hybrid, with spin–orbit coupling: 2.80 eV, direct, at Γ. Without the coupling the band gap is 2.95 eV."]}, "run_times": {"this_calculation": ["Our DFT code, r²SCAN DFPT permittivity and Born charges with their ground state (7 atoms, 5×5×5 k-mesh, further k-points of its own for the field's response): 19 s on 16 vCPUs (AMD EPYC).", "pydefect, image-charge correction: 2 s on 4 vCPUs (AMD EPYC).", "Our DFT code, PBE0 single point with band energies (7 atoms, 4×4×4 k-mesh, bands at 2 k-points): 27 s on 16 vCPUs (AMD EPYC).", "Our DFT code, range-separated hybrid single point (7 atoms, 4×4×4 k-mesh): 16 s on 16 vCPUs (AMD EPYC).", "Our DFT code, r²SCAN+SOC single point with band energies (7 atoms, 32 k-points, with a search for the band edges over many further k-points): 19 s on 16 vCPUs (Intel Xeon).", "Our DFT code, PBE0+SOC single point (7 atoms, 4×4×4 k-mesh): 1.9 min on 16 vCPUs (AMD EPYC)."]}}